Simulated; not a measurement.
{"formula": "Ba10YBi9O30", "space_group": "P-1", "property": "relaxed structure and formation energy", "method": {"name": "r²SCAN", "program": "dft", "known_error": "On oxides and halides in our tests, it missed measured formation enthalpies by 0.07 eV per atom and volumes by 1% on average. Its competing phases and elements may have used any of our builds. Put on one zero, their energies agreed within 0.13 meV per atom in nine of ten, but about one magnetic run in fifty ended in another state."}, "notes": ["A learned potential took the relaxation's first steps, and DFT finished it. No distortion of lower symmetry was looked for, except any that an order of spins or orbitals brings, so the crystal may be unstable against one.", "The values with spin–orbit coupling rest on a further run, with no atom moved. All the others leave it out. In our tests on four compounds of Pb, formation energies lay 0.12 eV per atom below measured enthalpies on average without the coupling, and 0.03 below with it.", "The hull is built from a list of measured and predicted phases of these elements, in the same method. Most of those were relaxed by a learned potential and then loosely by DFT, which in a few left the potential's cell as it was.", "In our tests the cohesive energies of 22 transition metals missed by 0.4 eV per atom on average, and a compound carries its elements' errors in proportion.", "Without spin–orbit coupling, which lowers free atoms of Tl, Pb, Bi and Po, the cohesive energy is too high.", "A label such as Ba1 counts that element's sites, in the structure's order.", "The formation energy is relative to bcc Ba, hcp Y (ferromagnetic in r²SCAN, unlike the real metal; the moments lower that metal by about 40 meV per Y atom), rhombohedral Bi and O₂ molecules.", "Our list of phases has no other structure of this formula, so none was compared."], "caution": "Some of these results are doubtful; see the notes after them.", "structure": {"cell": {"a": 8.71, "b": 10.611, "c": 10.623, "alpha": 80.24, "beta": 66.13, "gamma": 66.17}, "sites": [["Ba", "2i", 0.0464, 0.301, 0.1007], ["Ba", "2i", 0.156, 0.8988, 0.2963], ["Ba", "2i", 0.2449, 0.5018, 0.5019], ["Ba", "2i", 0.3521, 0.0993, 0.6995], ["Ba", "2i", 0.4435, 0.7047, 0.9019], ["Y", "1a", 0, 0, 0], ["Bi", "1d", 0.5, 0, 0], ["Bi", "2i", 0.0998, 0.6023, 0.1987], ["Bi", "2i", 0.2, 0.2003, 0.3996], ["Bi", "2i", 0.2979, 0.8016, 0.6024], ["Bi", "2i", 0.4009, 0.4004, 0.7994], ["O", "2i", 0.0004, 0.8079, 0.1284], ["O", "2i", 0.036, 0.3327, 0.5931], ["O", "2i", 0.0679, 0.7672, 0.6165], ["O", "2i", 0.1323, 0.4287, 0.7868], ["O", "2i", 0.1615, 0.8702, 0.8094], ["O", "2i", 0.1941, 0.0059, 0.532], ["O", "2i", 0.2039, 0.3955, 0.2683], ["O", "2i", 0.2346, 0.535, 0.9918], ["O", "2i", 0.2634, 0.9742, 0.012], ["O", "2i", 0.3313, 0.6326, 0.1864], ["O", "2i", 0.3655, 0.0662, 0.207], ["O", "2i", 0.4008, 0.2058, 0.9318], ["O", "2i", 0.404, 0.5959, 0.67], ["O", "2i", 0.4344, 0.7337, 0.394], ["O", "2i", 0.4697, 0.1671, 0.4128]], "relaxed_in": "r²SCAN", "before_relaxation": {"source": "a guess, made by putting other elements into another crystal's structure, and relaxing or resizing it with learned potentials", "space_group": "P-1", "cell": {"a": 8.706, "b": 10.608, "c": 10.617, "alpha": 80.27, "beta": 66.15, "gamma": 66.21}, "sites": [["Ba", "2i", 0.0456, 0.3006, 0.1007], ["Ba", "2i", 0.1555, 0.8993, 0.2963], ["Ba", "2i", 0.2445, 0.502, 0.5021], ["Ba", "2i", 0.3511, 0.0999, 0.6997], ["Ba", "2i", 0.4433, 0.7045, 0.902], ["Y", "1a", 0, 0, 0], ["Bi", "1d", 0.5, 0, 0], ["Bi", "2i", 0.0996, 0.6025, 0.1987], ["Bi", "2i", 0.2006, 0.1998, 0.3996], ["Bi", "2i", 0.2979, 0.8016, 0.6028], ["Bi", "2i", 0.4011, 0.4004, 0.7997], ["O", "2i", 0.0031, 0.8065, 0.1262], ["O", "2i", 0.0362, 0.3315, 0.5945], ["O", "2i", 0.0678, 0.7683, 0.6175], ["O", "2i", 0.1324, 0.4273, 0.7871], ["O", "2i", 0.1612, 0.8724, 0.8081], ["O", "2i", 0.1963, 0.0044, 0.53], ["O", "2i", 0.2, 0.3971, 0.2704], ["O", "2i", 0.2356, 0.5339, 0.9928], ["O", "2i", 0.2631, 0.9758, 0.0118], ["O", "2i", 0.3309, 0.6323, 0.1857], ["O", "2i", 0.3672, 0.0639, 0.2069], ["O", "2i", 0.4021, 0.2054, 0.9338], ["O", "2i", 0.402, 0.5979, 0.6724], ["O", "2i", 0.4354, 0.7307, 0.3961], ["O", "2i", 0.4708, 0.1662, 0.4131]]}}, "values": {"formation_energy_eV_per_atom": -2.13, "energy_above_hull_meV_per_atom": 0, "cohesive_energy_eV_per_atom": 4.74, "band_gap_eV": 0.7, "density_g_per_cm3": 7.73, "volume_Å3_per_atom": 16.43, "magnetic_order": "none", "formation_energy_with_spin_orbit_eV_per_atom": -2.043, "band_gap_with_spin_orbit_eV": 0.62, "dimensions_of_bonding": 3, "is_polar": false, "nearest_neighbours_Å": {"Bi–O": 2.12, "Y–O": 2.25, "Ba–O": 2.7}, "neighbours": {"Ba1, Ba3 and Ba4": "11 O at 2.71 to 3.37 Å [1 more O at 3.49 to 3.52 Å]", "Ba2 and Ba5": "12 O at 2.70 to 3.45 Å [distorted BaO₁₂ cuboctahedron]", "Y": "6 O at 2.25 Å [YO₆ octahedron]", "Bi1, Bi2 and Bi4": "6 O at 2.12 to 2.14 Å [BiO₆ octahedron]", "Bi3 and Bi5": "6 O at 2.28 to 2.30 Å [BiO₆ octahedron]", "O1": "1 Bi at 2.12 Å, 1 Y at 2.25 Å and 3 Ba (1 at 2.71 and 2 at 3.09 Å)", "O2, O3, O4, O8, O10, O11, O14 and O15": "2 Bi at 2.12 to 2.29 Å (161 to 164° apart) and 4 Ba (2 at 2.80 to 2.86 and 2 at 3.28 to 3.39 Å)", "O5 and O9": "1 Bi at 2.12 to 2.14 Å, 1 Y at 2.25 Å and 4 Ba (2 at 2.82 to 2.86 and 2 at 3.26 to 3.32 Å)", "O6, O7, O12 and O13": "2 Bi at 2.12 to 2.30 Å (157 to 159° apart) and 3 Ba (1 at 2.70 to 2.72 and 2 at 3.07 to 3.14 Å)"}, "shortest_distances_of_other_pairs_Å": {"Ba–Bi": 3.72, "Ba–Y": 3.73}, "lowest_mixture_of_other_formulas": [{"formula": "BaBiO3", "space_group": "C2/m", "share_of_atoms": 0.8, "formation_energy_eV_per_atom": -1.995, "structure_is_from": "the Materials Project"}, {"formula": "Ba2YBiO6", "space_group": "C2/m", "share_of_atoms": 0.2, "formation_energy_eV_per_atom": -2.674, "structure_is_by_analogy": true}], "energy_above_that_mixture_meV_per_atom": 0}, "notes_on_the_results": {"notes": ["Through their 11 O, Ba1 and Ba4 each share faces with 5 Ba, 1 Y and 5 Bi, edges with 1 Ba and 2 Bi, and corners with 11 Ba. Through their 12 O, Ba2 and Ba5 each share faces with 6 Ba, 1 Y and 7 Bi, and corners with 11 Ba. Through its 11 O, Ba3 shares faces with 4 Ba and 6 Bi, edges with 2 Ba and 2 Bi, and corners with 10 Ba. Through its 6 O, Y shares faces with 8 Ba, and corners with 6 Bi. Through its 6 O, each Bi shares faces with 6 to 8 Ba, edges with 0 to 2 Ba, and corners with 0 to 2 Y and 4 to 6 Bi (Bi–O–Bi 157 to 164°).", "The relaxed crystal is itself among the listed phases, one built by analogy with a form of Ba₁₀CeBi₉O₃₀.", "No moments survive from a start with parallel spins.", "Whether the band gap is direct is left open, since the calculated cell is nearly 5 copies of a smaller one, whose bands it folds together.", "At its size, the gap in r²SCAN is typically 20 to 40% too narrow, by our tests, and can be under half the real one."]}, "run_times": {"relaxation_and_ground_state": ["The learned potential PET-MAD, first guess at the structure, which DFT may not use (50 atoms): 10 s on 4 vCPUs (Intel Xeon).", "r²SCAN single point, 4 runs (50 atoms): from 19 s (3×3×3 k-mesh) to 69 s (96 k-points) on 16 vCPUs (AMD EPYC), summing to 2.8 min.", "r²SCAN relaxation (50 atoms, 36 k-points, 7 steps): 54 s on 16 vCPUs (AMD EPYC).", "r²SCAN single point with band energies, 3 runs (50 atoms, 36 k-points): from 40 s (bands at 15 k-points) to 84 s (bands at 126 k-points) on 16 vCPUs (AMD EPYC), summing to 3.3 min.", "r²SCAN+SOC single point with band energies (50 atoms, 3×3×3 k-mesh, bands at 15 k-points): 1.9 min on 16 vCPUs (AMD EPYC).", "Together these used 2.4 vCPU-hours."]}}